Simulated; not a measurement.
{"formula": "CsSO2F", "space_group": "Pnma", "property": "large polarons", "method": {"name": "r²SCAN, by Fröhlich's model and Feynman's solution of it, from the band masses, the Born charges and the vibrations at Γ", "program": "dft", "known_error": "In our tests on six simple semiconductors and halides, the electrons' coupling lay within 20% of the value that follows from measurements in five (listed by Devreese, arXiv:cond-mat/0004497) and was half of it in CuCl (whose measured phonon we took from memory), and holes, edges of d or f bands and compounds of Pb, Bi or Po weren't tested."}, "notes": ["Masses are in electron masses, at the polar phonons' energy from each band edge, and α is the Fröhlich coupling. The model leaves out short-range forces, which can trap a carrier whatever its α.", "Here k is in the reciprocal vectors of the cell that is given.", "The remaining notes are on the crystal's structure and ground state.", "The gap in r²SCAN is typically 20 to 30% too narrow, by our tests."], "caution": "Some of these results are doubtful; see the notes after them.", "structure": {"cell": {"a": 7.868, "b": 6.734, "c": 7.96}, "sites": [["Cs", "4c", 0.1414, 0.25, 0.1112], ["S", "4c", 0.0648, 0.25, 0.6323], ["O", "8d", 0.0965, 0.0695, 0.7315], ["F", "4c", 0.2496, 0.25, 0.5076]], "relaxed_in": "r²SCAN", "starting_structure": "a calculated one from the Materials Project"}, "values": {"electron_frohlich_coupling": 14.8, "electron_polaron_binding_meV": null, "electron_polaron_mass_m_e": null, "hole_frohlich_coupling": 17.9, "hole_polaron_binding_meV": null, "hole_polaron_mass_m_e": null, "mean_longitudinal_polar_phonon_meV": 24}, "ground_state": {"method": "r²SCAN", "program": "dft", "energy_above_hull_meV_per_atom": 53, "magnetic_order": "none"}, "notes_on_the_results": {"notes": ["ε∞ is 2.30 and ε₀ is 5.54, and 1/ε∞ − 1/ε₀, as a mean over directions, is 0.255. The longitudinal polar modes that screen most lie between 11 and 74 meV. One mean stands for them only roughly.", "Electrons, at a point near k = (0, 0.25, 0): the conductivity mass is 4.4, and α uses ⟨√m⟩² = 5.0. Summed over the polar modes, α is 14.76, and with a mean phonon of 24 meV the length √(ħ/2mω) is 5.6 Å. The polaron is bound by 624 meV, and its mass is 6100. With the band's anisotropy, the coupling is taken to add to the polaron's mass as α = 16.99 would in a round band. By direction and band, the masses run from about 2.4 to 10 or more, so one mass stands for them only roughly. The polaron's binding and mass count as no value, since so strongly coupled a carrier may well trap itself and hop, which a large polaron's model doesn't describe. At Γ the conduction bands are within 0.03 eV of this edge, which a parabola with that conductivity mass wouldn't be, so the electrons' values are rough.", "Holes, at Γ: the conductivity mass is 7.1, and α uses ⟨√m⟩² = 7.4. Summed over the polar modes, α is 17.92, and with a mean phonon of 24 meV the length √(ħ/2mω) is 4.6 Å. The polaron is bound by 883 meV, and its mass is 15000. The polaron's binding and mass count as no value, since so strongly coupled a carrier may well trap itself and hop, which a large polaron's model doesn't describe."]}, "run_times": {"this_property": ["r²SCAN DFPT Γ-point phonons, permittivity and Born charges with their ground state (20 atoms, 24 k-points, further k-points of its own for the field's response): 91 s on 16 vCPUs (Intel Xeon).", "r²SCAN single point with band energies, 2 runs (20 atoms, 24 k-points): 14 s (bands at 56 k-points) and 36 s (bands at 98 k-points) on 16 vCPUs (Intel Xeon).", "r²SCAN single point with band energies, 2 runs (20 atoms, 24 k-points): 12 s (bands at 7 k-points) and 12 s (bands at 10 k-points) on 4 vCPUs (Intel Xeon).", "Together these used 39 vCPU-minutes."]}}